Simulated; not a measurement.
{"formula": "CdTe", "space_group": "F-43m", "property": "relaxed structure and ground state", "method": {"name": "PBEsol", "program": "dft", "in_general": "The crystal is relaxed with density functional theory in a plane-wave PAW code, using PBEsol, a GGA functional, with spin. DFT starts from a learned potential's guess (PET-MAD or PET-OMat) where that lies near the starting structure, and from the starting structure too where the guess goes far. A few collinear magnetic orders are tried wherever a moment survives, and the relaxation keeps the starting symmetry unless such an order lowers it. All this is at 0 K, for perfectly ordered crystals, without zero-point energy, spin–orbit coupling, a Hubbard U or long-range dispersion forces.", "caveats": ["Spin–orbit coupling, which is left out, may narrow this gap. In our tests on 257 tellurides, pooled over methods from PBE and r²SCAN to hybrids and G₀W₀, it took 0.2 eV off the gap in the median, and up to 0.6."]}, "structure": {"cell": {"a": 6.489}, "sites": [["Cd", "4a", 0, 0, 0], ["Te", "4c", 0.25, 0.25, 0.25]], "relaxed_in": "PBEsol", "starting_structure": "a measured one from the Crystallography Open Database", "before_relaxation": {"space_group": "F-43m", "cell": {"a": 6.48}, "sites": [["Cd", "4a", 0, 0, 0], ["Te", "4c", 0.25, 0.25, 0.25]]}}, "values": {"volume_Å3_per_atom": 34.16, "density_g_per_cm3": 5.83, "formation_energy_eV_per_atom": -0.385, "band_gap_eV": 0.65, "least_direct_gap_eV": 0.65, "magnetic_order": "none"}, "measured": ["Measured at an unlisted temperature: a = 6.480 Å (Wyckoff, Crystal Structures, volume 1, 1963; COD 9008840). The relaxed volume is 0.4% larger."], "notes_on_the_results": {"notes": ["Relaxed CdTe: space group F-43m, 2 atoms in the primitive cell, 34.16 Å³ per atom, 5.83 g/cm³", "Neighbours: Cd has 4 Te at 2.81 Å [CdTe₄ tetrahedron]. Te has 4 Cd at 2.81 Å.", "Formation energy: −0.385 eV per atom, from hcp Cd (space group P6_3/mmc) and trigonal Te (space group P3_121).", "Magnetism: no moments survive from a start with parallel spins.", "Band gap (PBEsol): 0.65 eV, direct, at Γ. Spin–orbit coupling, which is left out, may narrow this gap. In our tests on 257 tellurides, pooled over methods from PBE and r²SCAN to hybrids and G₀W₀, it took 0.2 eV off the gap in the median, and up to 0.6."]}, "run_times": {"this_calculation": ["PBEsol single point, 3 runs (2 atoms): from 1 s (8×8×8 k-mesh) to 7 s (5×5×5 k-mesh, spin-polarised) on 4 vCPUs (Intel Xeon), summing to 10 s.", "PBEsol relaxation (2 atoms, 7×7×7 k-mesh, 5 steps): 5 s on 4 vCPUs (Intel Xeon).", "PBEsol single point with band energies, 2 runs (2 atoms, 7×7×7 k-mesh): 1 s (bands at 2 k-points) and 3 s (bands at 72 k-points) on 4 vCPUs (Intel Xeon).", "Together these used 76 vCPU-seconds."]}}